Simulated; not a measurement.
{"formula": "Ba5Cr3O12F", "space_group": "P6_3", "property": "dielectric response", "method": {"name": "r²SCAN+U (U = 1 eV on Cr) finite displacements for the vibrations and the Born charges, by forces and Berry phases, and HSE06 perturbation theory for the electronic permittivity, at 0 K, in its magnetic order", "program": "dft", "known_error": "In our tests of this method on magnetic insulators in which HSE06 gave a value, most of them with a U, the electronic permittivity was typically 5% from the measured one (12 crystals, whose mean errors reached 10%), and the static one typically 7% (15, many measured at room temperature, whose mean errors reached 21%)."}, "notes": ["Perturbation theory here doesn't take r²SCAN with spin, so the electronic permittivity is HSE06's, on the same structure.", "The indices and the reflectance, at normal incidence, hold well below the gap and above the vibrations, and the polarisability is by Clausius and Mossotti's relation. A single permittivity is a mean over directions, and the single index and the reflectance follow from the mean electronic permittivity. The principal indices are listed lowest first, and the birefringence is their spread.", "Tensors have x along a and y in the plane of a and b, and a Born tensor is that of the atom at its site's listed position, with a row for each direction of the field. An element's sites are numbered in the structure's order.", "The listed frequencies are harmonic, at Γ and transverse, with each degenerate set given once. Stability away from Γ wasn't calculated.", "The remaining notes are on the crystal's structure and ground state.", "r²SCAN+U can choose the wrong magnetic order, or give one to a crystal that really has none.", "With a U, an order of the d orbitals can distort a crystal far more than it really does."], "caution": "Some of these results are doubtful; see the notes after them.", "structure": {"cell": {"a": 10.4, "c": 7.867}, "sites": [["Ba", "2b", "1/3", "2/3", 0], ["Ba", "2b", "1/3", "2/3", 0.5002], ["Ba", "6c", 0.0153, 0.2554, 0.253], ["Cr", "6c", 0.0334, 0.4018, 0.7539], ["O", "6c", 0.085, 0.34, 0.5815], ["O", "6c", 0.0969, 0.3564, 0.929], ["O", "6c", 0.1259, 0.5907, 0.7496], ["O", "6c", 0.1547, 0.6758, 0.2527], ["F", "2a", 0, 0, 0.2779]], "relaxed_in": "r²SCAN+U (U = 1 eV on Cr)", "starting_structure": "a calculated one from the Materials Project"}, "values": {"static_permittivity": null, "electronic_permittivity": 3.26, "ionic_permittivity": null, "refractive_index": 1.81, "principal_refractive_indices": [1.791, 1.813, 1.813], "birefringence": 0.022, "reflectance_below_the_gap": 0.082, "electronic_polarisability_Å3_per_formula_unit": 37.8, "static_permittivity_tensor": null, "electronic_permittivity_tensor": [[3.29, 0, 0], [0, 3.29, 0], [0, 0, 3.21]], "born_charges_e": [{"site": "Ba1", "mean": 2.73, "tensor": [[2.67, -0.18, 0], [0.18, 2.67, 0], [0, 0, 2.84]]}, {"site": "Ba2", "mean": 2.81, "tensor": [[2.68, -0.23, 0], [0.23, 2.68, 0], [0, 0, 3.07]]}, {"site": "Ba3", "mean": 2.84, "tensor": [[3.07, 0.2, 0.03], [0, 2.75, -0.04], [-0.02, -0.04, 2.71]]}, {"site": "Cr", "mean": 3.39, "tensor": [[3.94, 0.19, -0.35], [0.25, 3.22, -0.54], [-0.25, -0.46, 3.0]]}, {"site": "O1", "mean": -1.81, "tensor": [[-1.79, 0.31, 0.72], [0.23, -1.12, -0.38], [0.71, -0.47, -2.51]]}, {"site": "O2", "mean": -1.83, "tensor": [[-1.72, 0.23, -0.59], [0.19, -1.17, 0.62], [-0.61, 0.58, -2.58]]}, {"site": "O3", "mean": -1.83, "tensor": [[-1.44, 0.04, 0.11], [0.07, -3.0, 0.13], [0.08, 0.24, -1.07]]}, {"site": "O4", "mean": -2.12, "tensor": [[-3.4, -0.87, -0.11], [-0.85, -1.67, -0.18], [-0.09, -0.14, -1.3]]}, {"site": "F", "mean": -1.45, "tensor": [[-1.84, 0.11, 0], [-0.11, -1.84, 0], [0, 0, -0.66]]}], "infrared_active_frequencies_cm-1": [43, 56, 64, 65, 83, 86, 102, 110, 114, 116, 128, 132, 145, 151, 157, 161, 166, 180, 192, 201, 204, 247, 266, 269, 331, 335, 349, 352, 353, 374, 392, 399, 748, 759, 782, 797, 827, 837, 848, 852], "permittivity_that_each_adds": null, "other_optical_frequencies_cm-1": [50, 55, 68, 72, 78, 86, 92, 105, 110, 112, 120, 123, 136, 150, 153, 157, 163, 166, 169, 176, 182, 197, 199, 244, 252, 279, 330, 341, 345, 358, 364, 366, 397, 402, 758, 763, 765, 808, 821, 824, 850, 890], "highest_polar_longitudinal_frequency_cm-1": 890}, "ground_state": {"method": "r²SCAN+U", "program": "dft", "energy_above_hull_meV_per_atom": 0, "magnetic_order": "ferromagnetic", "kind_of_order_is_decided_in_this_method": false}, "notes_on_the_results": {"notes": ["The static permittivity is too unsure to count as a result. A polar vibration, at 43 cm⁻¹, is too near zero to tell whether the crystal would distort, since for such a vibration a real frequency under 60 cm⁻¹ can't be told from an imaginary one. As calculated, the static permittivity would be 12.6 in the plane of a and b and 10.6 along c, with a mean of 11.9. The polar vibrations' mean frequency, weighted by what each adds and taken over inverse squares, is only roughly 90 cm⁻¹.", "The lowest optical vibration's kinetic energy is 64% Ba and 27% O, and the highest one's 66% O and 34% Cr.", "Where the gap without exact exchange is narrow or closed, as it is here, HSE06's electronic permittivity can be far off.", "For comparison, the crystal was relaxed again and calculated wholly in PBEsol, with a U of 2.8 eV on Cr. Its volume there is 2.6% smaller. Its gap on the k-mesh is then 0.51 eV. That gives a mean electronic permittivity of 4.14 and a static one of 13.2, with the lowest vibration at 36 cm⁻¹. That relaxation, and any run in PBEsol with phonons or Berry phases, count in this record's times, but not in its values.", "The remaining notes are on the crystal's structure and ground state.", "The crystal's relaxation began in space group P6_3/m with 42 atoms in the primitive cell, and didn't keep that symmetry.", "The magnetic order is undecided, since the lowest states are too close to rank with confidence.", "In our tests on oxides of tetravalent or pentavalent Cr, so narrow a gap in r²SCAN with a U was typically a quarter of HSE06's. So it may be several times too narrow, though the only one that we could set against measurement was too wide."]}, "run_times": {"this_property": ["r²SCAN+U finite-difference Γ-point phonons with their ground state (42 atoms, 80 k-points, spin-polarised): 87 min on 16 vCPUs (Intel Xeon).", "r²SCAN+U single point with Berry-phase polarisation, 43 runs (42 atoms, 80 k-points, spin-polarised): 50 s to 9.2 min each on 16 vCPUs, summing to 3.0 h.", "HSE06 single point (42 atoms, 3×3×3 k-mesh, spin-polarised): 52 min on 16 vCPUs (Intel Xeon).", "HSE06 DFPT permittivity and Born charges with their ground state (42 atoms, 3×3×3 k-mesh, further k-points of its own for the field's response, spin-polarised): 18 min on 32 vCPUs (AMD EPYC).", "PBEsol+U single point, 3 runs (42 atoms, spin-polarised): from 35 s (3×3×3 k-mesh) to 4.4 min (96 k-points) on 4 vCPUs, summing to 5.7 min.", "PBEsol+U search for the lowest filling of the orbitals (42 atoms, 2×2×2 k-mesh, spin-polarised, light settings): 5.2 min on 16 vCPUs (AMD EPYC).", "PBEsol+U relaxation, 2 runs (42 atoms, spin-polarised): 2.2 min (80 k-points, 2 steps) and 7.5 min (36 k-points, 7 steps) on 4 vCPUs (Intel Xeon).", "PBEsol+U relaxation (42 atoms, 36 k-points, spin-polarised, 7 steps): 2.1 min on 16 vCPUs (Intel Xeon).", "PBEsol+U single point with band energies (42 atoms, 80 k-points, bands at 51 k-points, spin-polarised): 6 s on one H100 GPU.", "PBEsol+U single point with band energies (42 atoms, 80 k-points, bands at 41 k-points, spin-polarised): 3.8 min on 4 vCPUs (Intel Xeon Platinum 8488C).", "PBEsol+U DFPT Γ-point phonons, permittivity and Born charges with their ground state (42 atoms, 80 k-points, further k-points of its own for the field's response, spin-polarised): 36 min on 16 vCPUs (Intel Xeon).", "Together these used 108 vCPU-hours and 6 s of an H100."]}}